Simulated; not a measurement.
{"formula": "Y2CrTiO6", "space_group": "P2_1/c", "property": "electric field gradients and quadrupole couplings", "method": {"name": "r²SCAN+U (U = 1 eV on Cr and 1.4 eV on Ti)", "program": "dft", "known_error": "In our tests on 74 crystals, none a known magnet or with a U, 83 quadrupole couplings lay typically 10% from the measured ones, but small ones can be far off, and in four salts with nearly degenerate d orbitals Fe's Mössbauer splittings were mostly 1.6 to 3 times too large."}, "notes": ["The gradients are for atoms at rest. Vzz is the tensor's principal value of largest size. A coupling is the size of eQVzz/h, for the isotope's tabulated quadrupole moment Q (Stone, IAEA, INDC(NDS)-0833, 2021). A site's number counts its element's sites in the structure's order.", "The gradients are those of the magnetic state, whose order, uneven filling of the orbitals or slight distortion can give a site a gradient or an asymmetry that the structure's symmetry forbids. Where it makes a site's atoms differ, the largest is given. An NQR line leaves out the hyperfine field of that order, which would split it.", "The remaining notes are on the crystal's structure and ground state.", "In our tests on oxides, the gap in r²SCAN with a U missed measured ones by 0.5 eV on average, and was about as often too wide as too narrow.", "r²SCAN+U can choose the wrong magnetic order, or give one to a crystal that really has none."], "caution": "Some of these results are doubtful; see the notes after them.", "structure": {"cell": {"a": 5.281, "b": 5.66, "c": 9.269, "beta": 125.48}, "sites": [["Y", "4e", 0.2284, 0.0712, 0.7504], ["Cr", "2a", 0, 0, 0], ["Ti", "2d", 0.5, 0, 0.5], ["O", "4e", 0.1292, 0.1996, 0.4439], ["O", "4e", 0.248, 0.6893, 0.4433], ["O", "4e", 0.365, 0.0411, 0.2502]], "relaxed_in": "r²SCAN+U (U = 1 eV on Cr and 1.4 eV on Ti)", "starting_structure": "a calculated one from the Open Quantum Materials Database"}, "values": {"sites": {"Y": {"Vzz_1e21_V_per_m2": -7.23, "asymmetry": 0.3}, "Cr": {"Vzz_1e21_V_per_m2": 1.14, "asymmetry": 0.67, "isotope": "53Cr", "quadrupole_coupling_size_MHz": 4.15, "highest_NQR_line_MHz": 2.22}, "Ti": {"Vzz_1e21_V_per_m2": 6.42, "asymmetry": 0.69, "Vzz_axis": "at 38° to its shortest bond (to O)", "isotope": "49Ti", "quadrupole_coupling_size_MHz": 38.3, "highest_NQR_line_MHz": 7.8}, "O1": {"Vzz_1e21_V_per_m2": -3.55, "asymmetry": 0.84, "isotope": "17O", "quadrupole_coupling_size_MHz": 2.2, "highest_NQR_line_MHz": 0.596}, "O2": {"Vzz_1e21_V_per_m2": 3.32, "asymmetry": 0.51, "isotope": "17O", "quadrupole_coupling_size_MHz": 2.05, "highest_NQR_line_MHz": 0.588}, "O3": {"Vzz_1e21_V_per_m2": 2.94, "asymmetry": 0.51, "isotope": "17O", "quadrupole_coupling_size_MHz": 1.82, "highest_NQR_line_MHz": 0.522}}}, "ground_state": {"method": "r²SCAN+U", "program": "dft", "energy_above_hull_meV_per_atom": 24, "magnetic_order": "antiferromagnetic"}, "notes_on_the_results": {"notes": ["Where the asymmetry is near 1, Vzz's sign and axis say little.", "The remaining notes are on the crystal's structure and ground state.", "The lowest calculated mixture of competing phases rests on the fitted energy of Cr, with which that metal's compounds are usually off by 0.1 eV for each of its atoms, and seldom by over 0.3. Alloys and other metal-rich compounds of Cr are left out in r²SCAN+U, and one of them might lower the mixture.", "The electrons with a U may settle in several states, and this is the lowest that a search found in this cell."]}, "run_times": {"this_property": ["r²SCAN+U single point with electric field gradients (20 atoms, 180 k-points, spin-polarised): 57 s on 16 vCPUs (AMD EPYC)."]}}